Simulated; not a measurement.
{"formula": "LaZnSbO", "space_group": "P4/nmm", "property": "point defect", "of": {"defect": "Li on Zn's site"}, "method": {"name": "DD-RSH-CAM supercell at one k-point, with the atoms held where r²SCAN left them after a search in PBEsol, and corrected for its size", "program": "VASP 6.6.1, with our DFT code for the band gap and the permittivities, and pydefect 0.10.1 for the correction", "known_error": "Four deep acceptors' levels were 0.4 to 1.2 eV deeper than measured."}, "notes": ["Charges from +1 to −1 were calculated, in a supercell of 48 atoms whose images lie 9.5 Å apart. There, at one mean-value k-point, away from Γ, VASP relaxed eight defect structures with PBEsol, and then, with r²SCAN, the best at each charge that the defect held. A relaxation stops, often at its first step in the second functional, once it is predicted to gain under 4 meV more in the first or 8 meV in the second, and that gain is counted. One that runs out of steps may have up to 50 meV left. The size correction (after Kumagai and Oba) uses a static permittivity of 24 to 26 by axis, from our DFT code's perturbation theory with r²SCAN. That functional gives this crystal a direct gap of only 0.20 eV, so the permittivity is a rough one, from a coarse k-mesh that avoids the points of high symmetry.", "Only the nearest neighbours are listed, so longer bonds may be left out.", "The remaining notes are on the crystal's structure and ground state.", "With spin–orbit coupling a gap in r²SCAN is usually too narrow, so it needn't be nearer the real one than the gap without."], "caution": "Some of these results are doubtful; see the notes after them.", "structure": {"origin_choice": 2, "cell": {"a": 4.228, "c": 9.602}, "sites": [["La", "2c", 0.25, 0.25, 0.3796], ["Zn", "2a", 0.75, 0.25, 0], ["Sb", "2c", 0.25, 0.25, 0.8226], ["O", "2b", 0.75, 0.25, 0.5]], "relaxed_in": "r²SCAN", "starting_structure": "a calculated one from the Materials Project"}, "values": {"host_band_gap_eV": 0.79, "stable_charges": [0, -1], "transition_levels": [{"charges": "0/-1", "above_valence_band_eV": 0.01, "below_conduction_band_eV": 0.78, "kind": "shallow acceptor"}]}, "ground_state": {"method": "r²SCAN", "program": "our DFT code", "energy_above_hull_meV_per_atom": 0, "magnetic_order": "none"}, "notes_on_the_results": {"notes": ["Those differ slightly, which adds to the error of any difference between the runs, and can by itself fail a check.", "VASP then ran DD-RSH-CAM on two of the defect's structures and on the perfect cell, with the atoms held. Those are the states that were stable in r²SCAN or might become so, and the hybrid hasn't tested any other charge. The valence-band top is the perfect cell's highest level, moved by r²SCAN's step from its k-point to the true top, and the gap of 0.8 eV is DD-RSH-CAM's by our DFT code. Spin–orbit coupling is left out, and may narrow that gap by up to a few tenths of an eV. DD-RSH-CAM's share of exact exchange falls from 100% at short range to 10% at long range, which is the inverse of the crystal's electronic permittivity, and is half way between at 0.4 Å.", "As the Fermi level rises through the gap, the defect's charge goes from 0 to −1. (0/−1) is shallow: no deeper state of its hole was found, and a hydrogen-like model with a calculated band mass of 0.55 free-electron masses binds it by roughly 0.012 eV. No positive state was found to be stable in the gap.", "Counting from the valence-band top, the study from r²SCAN's energies, in HSE06's gap of 0.6 eV, has (0/−1) shallow, about 0.012 eV from the valence-band top by a hydrogen-like model.", "At a charge of −1, it has 4 Sb at 2.72 Å and 4 Zn at 2.92 Å, where Zn had 4 Sb at 2.71 Å and 4 Zn at 2.99 Å.", "In DD-RSH-CAM some of the charge is in a band at a charge of 0, so that state is left out.", "These further numbers aren't settled. A state at a charge of 0 isn't counted, since some of the charge is in a band. If it is counted, then by DD-RSH-CAM's own states, at 0 and −1, (0/−1) lies 0.27 eV above the valence-band top. The energy of so spread a hole depends on the cell. At its one k-point, the perfect crystal's highest filled level lies 0.11 eV below the valence-band top, and the hole gains up to 0.18 eV by exchange with itself.", "A shallow level's depth isn't the hybrid's own, since the model takes its mass and permittivity from the study in r²SCAN. In our tests on nine oxides of Zn, Cd or main-group metals, DD-RSH-CAM's gap was always wider than the measured one, by 0.7 eV on average. So this gap may be too wide, and levels may lie nearer one edge or both than is given.", "The remaining notes are on the crystal's structure and ground state.", "In r²SCAN, a gap as narrow as this crystal's is often half the real one, or less."]}, "run_times": {"this_property": ["Our DFT code, r²SCAN DFPT permittivity and Born charges with their ground state (8 atoms, 256 k-points, further k-points of its own for the field's response): 2.2 min on 4 vCPUs (Intel Xeon 6975P-C).", "Our DFT code, RPA@r²SCAN dielectric matrix at one q-point with its ground state (8 atoms, 4 k-points, 716 empty bands, 150 eV screening cutoff): 15 s on 16 vCPUs (Intel Xeon).", "Our DFT code, DD-RSH-CAM single point (8 atoms, 147 k-points): 77 s on 16 vCPUs (Intel Xeon).", "Our DFT code, DD-RSH-CAM's screened stand-in single point with band energies, 5 runs (8 atoms, 147 k-points): from 96 s (bands at 6 k-points) to 3.9 min (bands at 9 k-points) on 16 vCPUs (Intel Xeon), summing to 14 min.", "Our DFT code, r²SCAN single point (8 atoms, 64 k-points): 8 s on 4 vCPUs (Intel Xeon).", "Our DFT code, HSE06 single point (8 atoms, 147 k-points): 2.0 min on 16 vCPUs (Intel Xeon).", "Our DFT code, HSE06 single point with band energies, 5 runs (8 atoms, 147 k-points): from 2.5 min (bands at 5 k-points) to 4.9 min (bands at 9 k-points) on 16 vCPUs (Intel Xeon), summing to 19 min.", "Our DFT code, r²SCAN single point with band energies (8 atoms, 147 k-points, bands at 4 k-points): 11 s on 4 vCPUs (Intel Xeon).", "Our DFT code, r²SCAN DFPT permittivity and Born charges with their ground state (8 atoms, 75 k-points): 5.6 min on 4 vCPUs (Intel Xeon).", "Our DFT code, r²SCAN DFPT Γ-point phonons with their ground state (8 atoms, 75 k-points): 6.2 min on 16 vCPUs (Intel Xeon).", "pydefect, finite-size charge corrections, 8 runs: 2 s each on 4 vCPUs, summing to 16 s.", "Its runs, timed or not, include those on the perfect crystal, and the semilocal search for the defect's structures."]}}